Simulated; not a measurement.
{"material": "Fd-3m TiW(100) [bcc (100)] on Fm-3m TiC(100)", "family": "joints between two conductors", "design": {"substrate": "TiC", "film": "TiW", "fit": 1}, "method": "One abrupt interface between two stoichiometric slabs in vacuum, at 0 K, with the film strained to the substrate. Indices are on the axes of each space group's standard setting. Each crystal was relaxed beforehand in r²SCAN+rVV10 in VASP. The learned potential PET-MAD ranked its faces and endings, and with D3 chose the arrangement, and but for magnetic metals and some other magnets set the film's thinning and inner displacements and each slab's far face, which DFT holds as they are. r²SCAN+rVV10 in our DFT code (PAW, 480 eV, dipole correction) relaxed up to 6 Å on each side of the interface, and the same atoms of each slab alone, for up to three pairs of endings. The values are those of the pair with the highest work of separation less the cost of its two cuts, which is the potential's less what the bare slabs gain in DFT.", "check_against_measurements": {"summary": "The works were compared with published values for 30 pairs. The 6 pairs of solid elements, whose values rest on estimated surface energies, were 0.27 J/m² off (root mean square), but the 24 of a metal on a carbide, nitride or boride, mostly measured as liquid drops and then raised by 28% (the median by which the solid metals' calculated surface energies exceed their liquids' measured surface tensions), were 1.3 J/m² too high on average, and their differences hardly beat predicting none (1.15 against 1.26 J/m²). The work functions of 41 faces, nearly all of elements, were 0.31 eV off, and 0.11 eV too low on average. Works between other compounds, and the distance, are unchecked. About a fifth of the library was added after this comparison: most of its magnets, ordered alloys and semimetals, every crystal of over 24 atoms, and those with Pr, Nd or a noble gas.", "properties": {"work of separation": {"bar": "missed, with an error in a change of 1.18 J/m², against a bar of 0.45 and 1.44 for predicting no change", "least_change_taken_as_resolved": "1.45 J/m²"}, "contact potential": {"bar": "missed, with an error in a change of 0.41 eV, against a bar of 0.30 and 0.82 for predicting no change", "least_change_taken_as_resolved": "0.45 eV"}}}, "warnings": ["TiW is a small ordered cell, which stands for a crystal whose mixed atoms are usually disordered.", "Nothing tests how far the two crystals would react in time, or whether this interface could be grown. Other faces, endings or oxygen contents can give very different values."], "substrate": {"formula": "TiC", "space_group": "Fm-3m", "lattice_lengths_A": [4.326, 4.326, 4.326], "face": "(100)", "cells_in_the_ending": 1, "outer_planes_before_relaxing": "TiC, TiC at 2.2 Å", "on_the_relaxed_bare_face": "each element's outermost atom lies at a depth of 0.0 Å for C and 0.1 Å for Ti", "bare_work_function_eV": 4.63}, "film": {"formula": "TiW", "space_group": "Fd-3m", "lattice_lengths_A": [6.341, 6.341, 6.341], "face": "(100)", "cells_in_the_ending": 1, "outer_planes_before_relaxing": "TiW, TiW at 1.6 Å", "on_the_relaxed_bare_face": "each element's outermost atom lies at a depth of 0.0 Å for Ti and 0.2 Å for W", "note": "The lattice lengths are the unstrained crystal's, and the bare levels the strained film's.", "bare_work_function_eV": 4.1}, "fit": "1 cell of TiW(100) on 2 of TiC(100), with [01-1] along [001], in 18.7 Å² and 40 atoms; the film is strained by −3.5% and −3.5% in the plane and +4.2% along its normal", "values": {"work_of_separation_J_per_m2": 4.89, "shortest_distance_across_A": 2.02, "contact_potential_eV": -0.52}, "standard_errors": {}, "definitions": {"work_of_separation_J_per_m2": "The energy to part the interface into two relaxed slabs, with the film still strained.", "shortest_distance_across_A": "The shortest distance between an atom of the substrate and one of the film.", "contact_potential_eV": "The film's work function less the substrate's, on the bare faces that join."}, "search": ["the learned potential PET-MAD, with D3's dispersion, relaxed 32 placings, and has a work of separation of 5.43 J/m² for this one", "TiC ends, before relaxing and in one cell of its face, in TiC, TiC at 2.2 Å", "TiW ends, before relaxing and in one cell of its face, in TiW, TiW at 1.6 Å", "TiW's indices are on its ordered cell's axes, and its (100) is the (100) face of its parent bcc"], "other_endings": [], "bonding": "shortest distance across 2.02 Å (Ti–C, the film's atom first); contacts within 1.17 times their covalent radii and 0.7 Å of both atoms' shortest: Ti–C 5.3 per nm² at 2.02 Å, W–C 5.3 per nm² at 2.08 Å", "structure": {"cell_A": [[3.059, 3.059, 0.0], [-3.059, 3.059, 0.0], [0.0, 0.0, 38.4]], "symbols": "Ti C Ti C Ti C Ti C Ti C Ti C Ti C Ti C Ti C Ti C Ti C Ti C Ti W Ti W Ti W Ti W Ti W Ti W Ti W Ti W", "substrate_atoms": 24, "positions_from_the_learned_potential_A": [[1.53, 1.53, 7.1], [3.06, 3.06, 7.0], [-0.0, 0.0, 9.19], [1.53, 1.53, 9.17], [1.53, 1.53, 11.33], [-0.0, 6.12, 11.32], [3.06, 3.06, 13.49], [-1.53, 4.59, 13.49], [1.53, 1.53, 15.65], [-0.0, 6.11, 15.66], [0.0, 6.12, 17.73], [-1.53, 4.59, 17.85], [1.53, 4.59, 7.1], [-0.0, 3.06, 7.0], [-0.0, 3.06, 9.19], [1.53, 4.59, 9.17], [-1.53, 1.53, 11.33], [-0.0, 3.06, 11.32], [0.0, 3.06, 13.49], [1.53, 4.59, 13.49], [1.53, 4.59, 15.63], [-0.0, 3.06, 15.66], [0.0, 3.06, 17.73], [1.53, 4.59, 17.8], [-3.05, 3.06, 31.4], [0.02, 3.06, 31.14], [-1.52, 4.59, 29.71], [-1.52, 1.53, 29.7], [0.01, 3.06, 28.08], [-3.05, 3.06, 28.05], [-1.52, 1.53, 26.42], [-1.52, 4.59, 26.42], [-3.05, 3.06, 24.78], [0.01, 3.06, 24.78], [-1.52, 4.58, 23.12], [-1.52, 1.52, 23.13], [0.01, 3.05, 21.49], [-3.05, 3.05, 21.48], [-1.52, 1.53, 19.83], [-1.53, 4.59, 19.9]], "relaxed_positions_A": [[1.53, 1.53, 7.1], [3.06, 3.06, 7.0], [-0.0, 0.0, 9.19], [1.53, 1.53, 9.17], [1.53, 1.53, 11.33], [-0.0, 6.12, 11.32], [3.06, 3.06, 13.47], [-1.53, 4.59, 13.49], [1.53, 1.53, 15.61], [0.0, 6.12, 15.66], [0.0, 6.12, 17.71], [-1.53, 4.59, 17.89], [1.53, 4.59, 7.1], [-0.0, 3.06, 7.0], [-0.0, 3.06, 9.19], [1.53, 4.59, 9.17], [-1.53, 1.53, 11.33], [-0.0, 3.06, 11.32], [0.0, 3.06, 13.48], [1.53, 4.59, 13.49], [1.53, 4.59, 15.6], [0.0, 3.06, 15.66], [0.0, 3.06, 17.72], [1.53, 4.59, 17.83], [-3.05, 3.05, 31.48], [0.01, 3.06, 31.21], [-1.52, 4.58, 29.78], [-1.52, 1.52, 29.77], [0.01, 3.06, 28.15], [-3.05, 3.06, 28.12], [-1.52, 1.53, 26.49], [-1.52, 4.59, 26.49], [-3.05, 3.06, 24.82], [0.01, 3.06, 24.83], [-1.52, 4.58, 23.14], [-1.52, 1.53, 23.16], [0.0, 3.06, 21.52], [-3.05, 3.06, 21.53], [-1.53, 1.53, 19.85], [-1.53, 4.59, 19.98]], "largest_force_eV_per_A": 0.043}, "run_times": ["structure search with the learned potential PET-MAD and D3 (40 atoms): 83 s on 16 vCPUs (AMD EPYC).", "r²SCAN+rVV10 relaxation of a slab in our DFT code, 3 runs (16 to 40 atoms): 24 to 68 s each on 16 vCPUs (AMD EPYC, Intel Xeon).", "r²SCAN+rVV10 single point of a slab in our DFT code, 3 runs (16 to 40 atoms): 14 to 54 s each on 16 vCPUs (AMD EPYC)."]}